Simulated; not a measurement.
{"formula": "HfPtGe", "space_group": "F-43m", "property": "effective masses", "method": {"name": "r²SCAN without spin–orbit coupling or phonons, as the bare bands' conductivity masses, averaged over each edge's carriers at 300 K", "program": "The DFT code and BoltzTraP2 26.3.1", "known_error": "In our tests against HSE06 with spin–orbit coupling, r²SCAN's mean masses were 8% off for the electrons of 12 semiconductors and 13% off for the holes of nine, which were mostly too light."}, "notes": ["The distance to the next band is the least at one k-point, among the states within 0.1 eV of the edge.", "Spin–orbit coupling on its heavy atoms can change the masses markedly.", "Spin–orbit coupling splits a degenerate valence top, and in our tests on nine cubic crystals made the holes' density-of-states mass 1.8 times lighter.", "The remaining notes are on the crystal's structure and ground state.", "In an intermetallic compound, boride, carbide or silicide of a transition metal, the gap in r²SCAN can be too wide as well as too narrow.", "With spin–orbit coupling a gap in r²SCAN is usually too narrow, so it needn't be nearer the real one than the gap without."], "values": {"electron_mass_mₑ": 0.98, "electron_density_of_states_mass_mₑ": 2.3, "effective_density_of_conduction_states_at_300_K_per_cm3": 8.8e+19, "conduction_bottom_at": "X", "distance_to_the_next_conduction_band_eV": 0.67, "hole_mass_mₑ": 0.57, "hole_density_of_states_mass_mₑ": 2.2, "effective_density_of_valence_states_at_300_K_per_cm3": 8.3e+19, "valence_top_at": "Γ", "distance_to_the_next_valence_band_eV": 0.0}, "structure": {"cell": {"a": 6.137}, "sites": [["Hf", "4a", 0, 0, 0], ["Pt", "4c", 0.25, 0.25, 0.25], ["Ge", "4b", 0.5, 0.5, 0.5]], "relaxed_in": "r²SCAN", "starting_structure": "a calculated one from the Alexandria database"}, "ground_state": {"method": "r²SCAN", "program": "dft", "energy_above_hull_meV_per_atom": 0, "magnetic_order": "none"}, "notes_on_the_results": {"notes": ["Three bands meet at the valence top."]}, "run_times": {"this_property": ["r²SCAN single point with band energies, 7 runs (3 atoms, 6×6×6 k-mesh): from 5 s (bands at 1 k-point) to 10 s (bands at 320 k-points) on 4 vCPUs (AMD EPYC), summing to 54 s.", "BoltzTraP2, band interpolation and Boltzmann transport (3 atoms, 4 bands, 666 irreducible k-points): 41 s on 4 vCPUs (Intel Xeon).", "Together these used 6.3 vCPU-minutes."]}}